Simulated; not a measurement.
{"formula": "Cu2MgSnSe4", "space_group": "I-4", "property": "point defect", "of": {"defect": "Al on Mg's site"}, "method": {"name": "DD-RSH-CAM supercell at one k-point, with the atoms held where r²SCAN left them after a search in PBEsol, and corrected for its size", "program": "VASP 6.6.1, with our DFT code for the band gap and the permittivities, and pydefect 0.10.1 for the correction", "known_error": "Seventeen donors' levels were 0.19 eV from measured ones on average, but the six deeper than 0.1 eV were 0.4 off and the worst 1.7."}, "notes": ["Those differ slightly, which adds to the error of any difference between the runs, and can by itself fail a check.", "Only the nearest neighbours are listed, so longer bonds may be left out.", "A shallow level's depth isn't the hybrid's own, since the model takes its mass and permittivity from the study in r²SCAN.", "The remaining notes are on the crystal's structure and ground state.", "r²SCAN puts Cu's and Ag's filled d levels too high, so such a compound's gap is typically 0.6 to 1.1 eV too narrow, and can close."], "caution": "Some of these results are doubtful; see the notes after them.", "structure": {"cell": {"a": 5.754, "c": 11.597}, "sites": [["Cu", "2a", 0, 0, 0], ["Cu", "2c", 0, 0.5, 0.25], ["Mg", "2b", 0, 0, 0.5], ["Sn", "2d", 0, 0.5, 0.75], ["Se", "8g", 0.2267, 0.25, 0.1239]], "relaxed_in": "r²SCAN", "starting_structure": "a calculated one from the Open Quantum Materials Database"}, "values": {"host_band_gap_eV": 1.35, "stable_charges": [1, 0], "transition_levels": [{"charges": "+1/0", "above_valence_band_eV": 1.34, "below_conduction_band_eV": 0.01, "kind": "shallow donor"}]}, "ground_state": {"method": "r²SCAN", "program": "our DFT code", "energy_above_hull_meV_per_atom": 21, "magnetic_order": "none"}, "notes_on_the_results": {"notes": ["Charges from +1 to −1 were calculated, in a supercell of 48 atoms whose images lie 10.8 Å apart. There, at one mean-value k-point, away from Γ, VASP relaxed ten defect structures with PBEsol, and then, with r²SCAN, the best at each charge that the defect held. A relaxation stops, often at its first step in the second functional, once it is predicted to gain under 4 meV more in the first or 8 meV in the second, and that gain is counted. One that runs out of steps may have up to 50 meV left. The size correction (after Kumagai and Oba) uses a static permittivity of 12.0 to 12.1 by axis, from our DFT code's perturbation theory with r²SCAN. That functional gives this crystal a direct gap of only 0.27 eV, so the permittivity is a rough one, from a coarse k-mesh that avoids the points of high symmetry.", "VASP then ran DD-RSH-CAM on three of the defect's structures and on the perfect cell, with the atoms held. Those are the states that were stable in r²SCAN or might become so, and the hybrid hasn't tested any other charge. The valence-band top is the perfect cell's highest level, moved by r²SCAN's step from its k-point to the true top, and the gap of 1.3 eV is DD-RSH-CAM's by our DFT code. These values leave out spin–orbit coupling, which narrows the ground state's gap by 0.03 eV. DD-RSH-CAM's share of exact exchange falls from 100% at short range to 9% at long range, which is the inverse of the crystal's electronic permittivity, and is half way between at 0.4 Å. In our tests DD-RSH-CAM gives Cu₂O its measured gap, but makes those of CuCl, CuBr and CuI 0.5 to 0.8 eV too wide.", "As the Fermi level rises through the gap, the defect's charge goes from +1 to 0. (+1/0) is shallow: no deeper state of its electron was found, and a hydrogen-like model with a calculated band mass of 0.11 free-electron masses binds it by roughly 0.01 eV. No negative state was found to be stable in the gap (though the crossing (+1/−1) lies only 0.49 eV inside the conduction band).", "Counting from the valence-band top, the study from r²SCAN's energies, in HSE06's gap of 1.0 eV, has (+1/0) shallow, about 0.01 eV from the conduction-band bottom by a hydrogen-like model.", "At a charge of +1, it has 4 Se at 2.44 Å, where Mg had 4 Se at 2.57 Å.", "At a charge of −1 the extra electrons spread widely from each of the search's usual starting structures that settled in PBEsol, whose conduction band lies too low. So three distorted starting structures were relaxed again at a k-point where that band lies 0.27 eV higher. None gave a settled structure with those electrons localised in the gap. A DX centre isn't ruled out."]}, "run_times": {"this_property": ["Our DFT code, r²SCAN DFPT permittivity and Born charges with their ground state (8 atoms, 200 k-points, 10×10×10 k-mesh for the density and further k-points of its own for the field's response): 2.2 min on 16 vCPUs (AMD EPYC).", "Our DFT code, RPA@r²SCAN dielectric matrix at one q-point with its ground state (8 atoms, 4 k-points, 801 empty bands, 150 eV screening cutoff): 15 s on 16 vCPUs (AMD EPYC).", "Our DFT code, DD-RSH-CAM single point (8 atoms, 75 k-points): 65 s on 16 vCPUs (AMD EPYC).", "Our DFT code, DD-RSH-CAM's screened stand-in single point with band energies (8 atoms, 75 k-points, bands at 1 k-point): 65 s on 16 vCPUs (AMD EPYC).", "Our DFT code, r²SCAN single point (8 atoms, 4×4×4 k-mesh): 11 s on 4 vCPUs (AMD EPYC).", "Our DFT code, HSE06 single point with band energies, 2 runs (8 atoms, 75 k-points): 57 s (bands at 1 k-point) and 78 s (bands at 3 k-points) on 16 vCPUs (AMD EPYC).", "Our DFT code, HSE06 single point (8 atoms, 75 k-points): 39 s on 16 vCPUs (AMD EPYC).", "Our DFT code, r²SCAN single point with band energies (8 atoms, 5×5×5 k-mesh, bands at 4 k-points): 13 s on 4 vCPUs (AMD EPYC).", "Our DFT code, r²SCAN DFPT permittivity and Born charges with their ground state (8 atoms, 4×4×4 k-mesh): 3.1 min on 16 vCPUs (AMD EPYC).", "Our DFT code, r²SCAN DFPT Γ-point phonons with their ground state (8 atoms, 4×4×4 k-mesh): 12 min on 16 vCPUs (AMD EPYC).", "pydefect, finite-size charge corrections, 13 runs: 2 to 3 s each on 4 vCPUs, summing to 31 s.", "Its runs, timed or not, include those on the perfect crystal, and the semilocal search for the defect's structures."]}}